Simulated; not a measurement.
{"formula": "Ba2Ir2Ga2B", "space_group": "C2/m", "property": "surface energy and work function", "of": {"face": "(2 0 -1)", "termination": "Ga, with Ir at 0.44 Å beneath it as cut"}, "method": {"name": "r²SCAN on a slab", "program": "dft", "known_error": "In our r²SCAN tests, work functions were 0.2 eV too low on average and up to 0.7 (37 faces of 16 crystals), and five elements' mean surface energies within 21% of measurement; compounds' are untested."}, "notes": ["The surface stress is rough: in our test on one face of a metal, it went from 0.8 to 1.9 N/m with the mesh and the thickness.", "The cut breaks 14.2 Ba–Ga (3.57 Å), 7.1 Ba–Ir (3.61 Å) and 7.1 Ir–Ga (2.51 Å) bonds per nm², for the two new faces together.", "The slab is bare and stoichiometric. A learned potential (PET-OMat) chose its cut and starting positions, from which r²SCAN relaxed it. A reconstruction may have been missed, and no other thickness was tried.", "The values leave out spin–orbit coupling."], "values": {"surface_energy_J_per_m2": 0.82, "work_function_eV": 3.74, "tensile_surface_stress_averaged_over_directions_N_per_m": 0.5, "outer_atoms_move_out_from_slab_middle_A": {"Ga": -0.01}}, "structure": {"cell": {"a": 11.987, "b": 4.466, "c": 8.032, "beta": 128.92}, "sites": [["Ba", "4i", 0.4357, 0, 0.6821], ["Ir", "4i", 0.1894, 0, 0.0793], ["Ga", "4i", 0.2033, 0, 0.7803], ["B", "2a", 0, 0, 0]], "relaxed_in": "r²SCAN", "starting_structure": "a calculated one from the Alexandria database", "slab": {"atoms": 21, "thickness_A": 17.8, "surface_cell": {"a": 4.47, "b": 6.7, "gamma": 70.5}}}, "ground_state": {"method": "r²SCAN", "program": "dft", "energy_above_hull_meV_per_atom": 0, "magnetic_order": "none"}, "run_times": {"this_property": ["The learned potential PET-OMat, first guess at the structure, which DFT may not use (7 atoms): 7 s on 4 vCPUs (AMD EPYC).", "The learned potential PET-OMat, screening and relaxations of candidate slabs, 3 runs (at most 112 atoms): from 38 s (1 face) to 5.3 min (15 faces) on 16 vCPUs (AMD EPYC), summing to 6.6 min.", "r²SCAN relaxation in a fixed cell, 3 runs (21 atoms, cell with vacuum): from 32 s (45 k-points, 7 steps) to 35 s (81 k-points, 5 steps) on 16 vCPUs (AMD EPYC), summing to 1.7 min.", "r²SCAN single point, 6 runs: from 25 s (21 atoms, 91 k-points, cell with vacuum) to 47 s (7 atoms, 1,859 k-points) on 16 vCPUs (AMD EPYC), summing to 3.4 min.", "Together these used 3.1 vCPU-hours.", "These runs were for 3 cuts of its faces together."]}}